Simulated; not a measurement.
{"formula": "La3Mg4Ga4", "space_group": "Immm", "property": "electric field gradients and quadrupole couplings", "method": {"name": "r²SCAN", "program": "dft", "known_error": "In our tests on 74 crystals, 83 quadrupole couplings of various elements lay typically 10% from the measured ones, and within 25% four times in five, though small ones can be far off."}, "notes": ["The gradients are for atoms at rest. Vzz is the tensor's principal value of largest size. A coupling is the size of eQVzz/h, for the isotope's tabulated quadrupole moment Q (Stone, IAEA, INDC(NDS)-0833, 2021). A site's number counts its element's sites in the structure's order."], "caution": "Some of these results are doubtful; see the notes after them.", "values": {"sites": {"La1": {"Vzz_1e21_V_per_m2": -6.86, "asymmetry": 0.98, "isotope": "139La", "quadrupole_coupling_size_MHz": 34.2, "highest_NQR_line_MHz": 6.56}, "La2": {"Vzz_1e21_V_per_m2": 9.75, "asymmetry": 0.2, "isotope": "139La", "quadrupole_coupling_size_MHz": 48.6, "highest_NQR_line_MHz": 10.4}, "Mg": {"Vzz_1e21_V_per_m2": -0.57, "asymmetry": 0.39, "isotope": "25Mg", "quadrupole_coupling_size_MHz": 2.74, "highest_NQR_line_MHz": 0.799}, "Ga1": {"Vzz_1e21_V_per_m2": -3.94, "asymmetry": 0.72, "Vzz_axis": "along a", "isotope": "69Ga", "quadrupole_coupling_size_MHz": 16.3, "highest_NQR_line_MHz": 8.82}, "Ga2": {"Vzz_1e21_V_per_m2": 4.31, "asymmetry": 0.49, "Vzz_axis": "along b", "isotope": "69Ga", "quadrupole_coupling_size_MHz": 17.8, "highest_NQR_line_MHz": 9.27}}}, "structure": {"cell": {"a": 4.645, "b": 7.434, "c": 15.411}, "sites": [["La", "2a", 0, 0, 0], ["La", "4j", 0.5, 0, 0.3783], ["Mg", "8l", 0, 0.3047, 0.3284], ["Ga", "4h", 0, 0.1802, 0.5], ["Ga", "4i", 0, 0, 0.2177]], "relaxed_in": "r²SCAN", "starting_structure": "a calculated one from the Alexandria database"}, "ground_state": {"method": "r²SCAN", "program": "dft", "energy_above_hull_meV_per_atom": 8, "magnetic_order": "none"}, "notes_on_the_results": {"notes": ["By Löwdin's projections, Ga1's p orbital along the axis of Vzz holds 0.93 electrons, and the two across it 0.90 each on average; Ga2's p orbital along the axis of Vzz holds 1.10 electrons, and the two across it 1.14 each on average. These counts move charge from anions to cations, so they compare only between sites with like neighbours, and to about 0.03 electron. In our tests an imbalance of under 0.2 electron followed the gradient poorly.", "At La1, La2 and Mg, a coarser mesh of k-points may change the gradient by up to a quarter, or by 0.04 × 10²¹ V/m² where it is small.", "Where the asymmetry is near 1, Vzz's sign and axis say little."]}, "run_times": {"this_property": ["r²SCAN single point with electric field gradients, 2 runs (11 atoms): 12 s (432 k-points) and 18 s (960 k-points) on 16 vCPUs (AMD EPYC).", "r²SCAN single point (11 atoms, 432 k-points): 15 s on 16 vCPUs (AMD EPYC).", "Together these used 12 vCPU-minutes."]}}